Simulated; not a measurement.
{"formula": "CsMgGaBr4", "space_group": "P2_1/m", "property": "effective masses", "method": {"name": "r²SCAN+rVV10 without spin–orbit coupling or phonons, as the bare bands' conductivity masses, averaged over each edge's carriers at 300 K", "program": "The DFT code and BoltzTraP2 26.3.1", "known_error": "In our tests against HSE06 with spin–orbit coupling, r²SCAN's mean masses were 8% off for the electrons of 12 semiconductors and 13% off for the holes of nine, which were mostly too light."}, "notes": ["A carrier's mass is the harmonic mean over directions.", "The distance to the next band is the least at one k-point, among the states within 0.1 eV of the edge.", "Coordinates of k are in the reciprocal axes of the conventional cell.", "The remaining notes are on the crystal's structure and ground state.", "The gap of a halide in r²SCAN+rVV10 is typically 25 to 35% too narrow, by our tests."], "caution": "The crystal's structure or ground state is in some doubt; see the notes after the results.", "values": {"electron_mass_mₑ": 0.86, "electron_masses_by_direction_mₑ": {"along a": 0.38, "along b": 1.2, "normal to the ab plane": 44}, "electron_density_of_states_mass_mₑ": 2.5, "effective_density_of_conduction_states_at_300_K_per_cm3": 1e+20, "conduction_bottom_at": "near k = (0.5, 0.19, 0)", "distance_to_the_next_conduction_band_eV": 0.07, "hole_mass_mₑ": 1.2, "hole_masses_by_direction_mₑ": {"along a": 0.44, "along b": 6.2, "normal to the ab plane": 8.1}, "hole_density_of_states_mass_mₑ": 2.7, "effective_density_of_valence_states_at_300_K_per_cm3": 1.1e+20, "valence_top_at": "zone-boundary point k = (0.5, 0, 0)", "distance_to_the_next_valence_band_eV": 0.02}, "structure": {"cell": {"a": 6.316, "b": 7.592, "c": 10.781, "beta": 114.34}, "sites": [["Cs", "2e", 0.1845, 0.25, 0.4156], ["Mg", "2e", 0.6908, 0.25, 0.805], ["Ga", "2e", 0.3797, 0.25, 1.0309], ["Br", "2e", 0.8485, 0.25, 0.6306], ["Br", "2e", 0.9347, 0.25, 0.0543], ["Br", "4f", 0.5669, 0.0156, 0.2541]], "relaxed_in": "r²SCAN+rVV10", "starting_structure": "a calculated one from the Alexandria database"}, "ground_state": {"method": "r²SCAN+rVV10", "program": "dft", "energy_above_hull_meV_per_atom": 109, "magnetic_order": "none"}, "notes_on_the_results": {"notes": ["The valence band comes within 0.02 eV of its top at a point near k = (0.5, 0.19, 0) too.", "The remaining notes are on the crystal's structure and ground state.", "The crystal's relaxation moved far from the starting structure."]}, "run_times": {"this_property": ["r²SCAN+rVV10 single point with band energies, 6 runs (14 atoms, 24 k-points): from 11 s (bands at 44 k-points) to 31 s (bands at 258 k-points) on 16 vCPUs, summing to 1.9 min.", "r²SCAN+rVV10 single point with band energies (14 atoms, 24 k-points, bands at 2 k-points): 5 s on 4 vCPUs (AMD EPYC).", "BoltzTraP2, band interpolation and Boltzmann transport (14 atoms, 5 bands, 608 irreducible k-points): 16 s on 4 vCPUs (Intel Xeon).", "Together these used 33 vCPU-minutes."]}}